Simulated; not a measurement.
{"material": "monolayer MoSSe (Se side down) on Cd(0001)", "family": "contacts to monolayer semiconductors", "design": {"channel": "Se-down-MoSSe", "contact": "Cd", "face": null}, "system": "monolayer MoSSe (Se side down) on Cd(0001)", "channel": "MoSSe (Se side down)", "contact": "Cd", "contact_structure": "hcp", "contact_face": "(0001)", "method": "One unstrained sheet on a slab of the contact, relaxed in r²SCAN+rVV10 by our DFT code, with 0.1 eV of Gaussian smearing, from a structure that the learned potential PET-MAD had chosen and relaxed. The free sheet's HSE06 band edges, with spin–orbit shifts from r²SCAN in VASP, are placed by the electrostatic potential at the sheet's innermost atoms. The values are the cells' weighted mean.", "check_against_measurements": {"summary": "Against published spectra of 18 monolayers on clean conductors (such as those of Bruix et al.), hole barriers were 0.20 eV off (root mean square, and 0.64 at worst), and the change from one channel to another 0.13 eV off, while three monolayer transistors' electron barriers (Xing et al. and Liu et al.) were 0.16 to 0.63 eV under the calculated ones. The change from one contact to another is much less sure: in those spectra it was 0.23 eV off, no better than predicting no change (0.20), and in devices, mostly of thicker flakes that were calculated as one sheet, it was 0.34 eV off against 0.42, a gain that rests on one laboratory's series, with only 5 of 14 large calculated changes measured at half their size or more. One more measured contact gave no result, as its relaxation didn't settle. A later comparison, with one spectrum each of MoSSe, WSSe, PtTe₂, phosphorene, arsenene and PbI₂ (such as that of Sakano et al.), was worse: their hole barriers were 0.38 eV off (0.73 for phosphorene), and a change of channel 0.41 eV, against 0.73 for predicting none. Beyond those, only the dichalcogenides of Mo and W, PtSe₂, InSe and GaSe were compared. The other properties, the metallic compounds and most of the other contacts weren't.", "properties": {"electron barrier": {"bar": "missed, with an error of 0.23 eV in a change of contact in spectra, against 0.20 for predicting no change, though it met the bar in devices and, over all the spectra, for a change of channel", "least_change_taken_as_resolved": "0.45 eV"}, "hole barrier": {"bar": "missed, with an error of 0.23 eV in a change of contact in spectra, against 0.20 for predicting no change, though it met the bar in devices and, over all the spectra, for a change of channel", "least_change_taken_as_resolved": "0.45 eV"}}, "failed": {"a barrier's change between two contacts, against spectra": "an error in a change of 0.23 eV, against a bar of 0.40 and 0.20 for predicting no change, though it beat that against devices"}}, "limits": "This is an ideal, clean and static contact to an undoped sheet, unlike a metal that is evaporated straight onto one. The free sheet's edges are moved rigidly, which leaves out the contact's screening of the gap and the mixing of their states. Barriers read from transistors can be far lower. Only pure Fe, Co and Ni have spin, and no charge density wave is looked for, though a contact's free top layer can relax into one. The sheet can shift one thin slab's work function by up to about 0.3 eV.", "notes": ["its edges are moved with the potential at its middle, so once carriers enter a band that lies on one side, the barriers can be off by about 0.3 eV"], "definitions": "The electron barrier is the sheet's conduction edge less the Fermi level, and the hole barrier the Fermi level less its valence edge. The spacing is between the two facing planes of atoms. The work of separation parts the two without letting either relax.", "free_sheet": {"structure": "Janus 2H", "lattice_A": [3.237, 3.237], "ionisation_energy_eV": 5.588, "electron_affinity_eV": 3.641}, "values": {"electron_barrier_eV": 0.507, "hole_barrier_eV": 1.441, "work_function_of_slab_underside_eV": 3.873, "vacuum_level_change_on_adding_sheet_eV": 1.017, "rigid_work_of_separation_J_per_m2": 0.444, "spacing_between_outer_planes_A": 3.272}, "cells": [{"contact_thickness": "4 planes", "contact_strains": [-0.0101, -0.0101], "area_A2": 117.94, "weight": 0.5, "values": {"electron_barrier_eV": 0.562, "hole_barrier_eV": 1.386, "work_function_of_slab_underside_eV": 3.952, "vacuum_level_change_on_adding_sheet_eV": 0.993, "rigid_work_of_separation_J_per_m2": 0.457, "spacing_between_outer_planes_A": 3.283}, "largest_force_eV_per_A": 0.016, "structure_from_learned_potential": {"cell_A": [[-3.237, 11.212, 0.0], [-8.092, -8.409, 0.0], [0.0, 0.0, 29.463]], "symbols": ["Mo", "S", "Se", "Mo", "S", "Se", "Mo", "S", "Se", "Mo", "S", "Se", "Mo", "S", "Se", "Mo", "S", "Se", "Mo", "S", "Se", "Mo", "S", "Se", "Mo", "S", "Se", "Mo", "S", "Se", "Mo", "S", "Se", "Mo", "S", "Se", "Mo", "S", "Se", "Cd", "Cd", "Cd", "Cd", "Cd", "Cd", "Cd", "Cd", "Cd", "Cd", "Cd", "Cd", "Cd", "Cd", "Cd", "Cd", "Cd", "Cd", "Cd", "Cd", "Cd", "Cd", "Cd", "Cd", "Cd", "Cd", "Cd", "Cd", "Cd", "Cd", "Cd", "Cd", "Cd", "Cd", "Cd", "Cd", "Cd", "Cd", "Cd", "Cd", "Cd", "Cd", "Cd", "Cd", "Cd", "Cd", "Cd", "Cd", "Cd", "Cd", "Cd", "Cd", "Cd", "Cd", "Cd", "Cd", "Cd", "Cd", "Cd", "Cd", "Cd", "Cd", "Cd", "Cd"], "positions_A": [[-7.586, -6.332, 20.928], [-7.585, -4.463, 22.462], [-7.582, -4.462, 19.247], [-9.203, -3.531, 20.928], [-9.201, -1.663, 22.462], [-9.201, -1.667, 19.246], [-10.817, -0.73, 20.929], [-10.818, 1.139, 22.462], [-10.816, 1.138, 19.247], [-5.966, -3.527, 20.929], [-5.967, -1.66, 22.462], [-5.96, -1.66, 19.246], [-7.584, -0.728, 20.926], [-7.586, 1.139, 22.462], [-7.585, 1.141, 19.245], [-9.201, 2.075, 20.928], [-9.205, 3.944, 22.462], [-9.201, 3.949, 19.247], [-4.346, -0.728, 20.928], [-4.35, 1.139, 22.463], [-4.347, 1.138, 19.247], [-5.968, 2.072, 20.928], [-5.969, 3.941, 22.463], [-5.969, 3.944, 19.249], [-7.586, 4.879, 20.931], [-7.585, 6.749, 22.463], [-7.58, 6.75, 19.25], [-1.106, -0.727, 20.928], [-1.111, 1.14, 22.463], [-1.108, 1.14, 19.244], [-2.729, 2.072, 20.928], [-2.73, 3.941, 22.463], [-2.732, 3.94, 19.248], [-4.348, 4.874, 20.931], [-4.346, 6.745, 22.463], [-4.346, 6.742, 19.25], [-5.963, 7.682, 20.931], [-5.964, 9.551, 22.462], [-5.958, 9.547, 19.248], [-2.422, 8.42, 15.85], [-4.444, 6.316, 15.948], [-1.613, 5.62, 15.865], [-6.457, 4.203, 15.93], [-3.627, 3.511, 15.878], [-0.803, 2.805, 15.773], [-8.477, 2.099, 15.835], [-5.649, 1.399, 15.838], [-2.828, 0.699, 15.797], [0.008, 0.002, 15.808], [-7.68, -0.702, 15.736], [-4.859, -1.411, 15.857], [-2.025, -2.099, 15.906], [-6.878, -3.512, 15.87], [-4.044, -4.21, 15.958], [-6.057, -6.316, 15.889], [-9.305, -1.168, 12.876], [-3.237, 5.139, 12.876], [-8.496, -3.971, 12.876], [-5.26, 3.037, 12.876], [-2.428, 2.336, 12.876], [-7.687, -6.774, 12.876], [-7.282, 0.934, 12.876], [-4.45, 0.234, 12.876], [-1.618, -0.467, 12.876], [-10.115, 1.635, 12.876], [-6.473, -1.869, 12.876], [-3.641, -2.569, 12.876], [-4.046, 7.942, 12.876], [-5.664, -4.672, 12.876], [-6.069, 5.84, 12.876], [-8.092, 3.737, 12.876], [-2.428, 8.409, 9.953], [-4.45, 6.307, 9.953], [-1.618, 5.606, 9.953], [-6.473, 4.204, 9.953], [-3.641, 3.504, 9.953], [-0.809, 2.803, 9.953], [-8.496, 2.102, 9.953], [-5.664, 1.402, 9.953], [-2.832, 0.701, 9.953], [0.0, 0.0, 9.953], [-7.687, -0.701, 9.953], [-4.855, -1.402, 9.953], [-2.023, -2.102, 9.953], [-6.878, -3.504, 9.953], [-4.046, -4.204, 9.953], [-6.069, -6.307, 9.953], [-9.305, -1.168, 7.0], [-3.237, 5.139, 7.0], [-8.496, -3.971, 7.0], [-5.26, 3.037, 7.0], [-2.428, 2.336, 7.0], [-7.687, -6.774, 7.0], [-7.282, 0.934, 7.0], [-4.45, 0.234, 7.0], [-1.618, -0.467, 7.0], [-10.115, 1.635, 7.0], [-6.473, -1.869, 7.0], [-3.641, -2.569, 7.0], [-4.046, 7.942, 7.0], [-5.664, -4.672, 7.0], [-6.069, 5.84, 7.0], [-8.092, 3.737, 7.0]]}, "structure_after_dft": {"cell_A": [[-3.237, 11.212, 0.0], [-8.092, -8.409, 0.0], [0.0, 0.0, 29.463]], "symbols": ["Mo", "S", "Se", "Mo", "S", "Se", "Mo", "S", "Se", "Mo", "S", "Se", "Mo", "S", "Se", "Mo", "S", "Se", "Mo", "S", "Se", "Mo", "S", "Se", "Mo", "S", "Se", "Mo", "S", "Se", "Mo", "S", "Se", "Mo", "S", "Se", "Mo", "S", "Se", "Cd", "Cd", "Cd", "Cd", "Cd", "Cd", "Cd", "Cd", "Cd", "Cd", "Cd", "Cd", "Cd", "Cd", "Cd", "Cd", "Cd", "Cd", "Cd", "Cd", "Cd", "Cd", "Cd", "Cd", "Cd", "Cd", "Cd", "Cd", "Cd", "Cd", "Cd", "Cd", "Cd", "Cd", "Cd", "Cd", "Cd", "Cd", "Cd", "Cd", "Cd", "Cd", "Cd", "Cd", "Cd", "Cd", "Cd", "Cd", "Cd", "Cd", "Cd", "Cd", "Cd", "Cd", "Cd", "Cd", "Cd", "Cd", "Cd", "Cd", "Cd", "Cd", "Cd", "Cd"], "positions_A": [[-7.582, -6.33, 20.781], [-7.581, -4.461, 22.302], [-7.581, -4.462, 19.083], [-9.2, -3.53, 20.779], [-9.197, -1.661, 22.3], [-9.2, -1.665, 19.081], [-10.816, -0.729, 20.779], [-10.816, 1.14, 22.302], [-10.818, 1.14, 19.082], [-5.962, -3.526, 20.779], [-5.963, -1.657, 22.301], [-5.959, -1.659, 19.081], [-7.581, -0.726, 20.776], [-7.583, 1.141, 22.3], [-7.584, 1.144, 19.08], [-9.201, 2.077, 20.778], [-9.202, 3.945, 22.302], [-9.203, 3.951, 19.084], [-4.343, -0.725, 20.779], [-4.347, 1.142, 22.302], [-4.345, 1.143, 19.082], [-5.966, 2.076, 20.778], [-5.967, 3.944, 22.303], [-5.969, 3.947, 19.086], [-7.584, 4.882, 20.781], [-7.581, 6.752, 22.303], [-7.579, 6.753, 19.088], [-1.105, -0.728, 20.78], [-1.108, 1.142, 22.302], [-1.107, 1.143, 19.083], [-2.728, 2.075, 20.78], [-2.726, 3.944, 22.302], [-2.73, 3.941, 19.084], [-4.347, 4.876, 20.781], [-4.342, 6.746, 22.303], [-4.345, 6.743, 19.087], [-5.96, 7.683, 20.781], [-5.961, 9.553, 22.303], [-5.956, 9.55, 19.085], [-2.426, 8.418, 15.779], [-4.449, 6.315, 15.883], [-1.621, 5.615, 15.778], [-6.464, 4.2, 15.865], [-3.636, 3.507, 15.815], [-0.81, 2.804, 15.773], [-8.487, 2.1, 15.765], [-5.659, 1.396, 15.766], [-2.833, 0.699, 15.776], [0.002, 0.001, 15.774], [-7.688, -0.701, 15.717], [-4.863, -1.409, 15.785], [-2.029, -2.1, 15.834], [-6.884, -3.507, 15.784], [-4.051, -4.21, 15.888], [-6.066, -6.313, 15.822], [-9.305, -1.168, 12.934], [-3.237, 5.139, 12.934], [-8.496, -3.971, 12.934], [-5.26, 3.037, 12.934], [-2.428, 2.336, 12.934], [-7.687, -6.774, 12.934], [-7.282, 0.934, 12.934], [-4.45, 0.234, 12.934], [-1.618, -0.467, 12.934], [-10.115, 1.635, 12.934], [-6.473, -1.869, 12.934], [-3.641, -2.569, 12.934], [-4.046, 7.942, 12.934], [-5.664, -4.672, 12.934], [-6.069, 5.84, 12.934], [-8.092, 3.737, 12.934], [-2.428, 8.409, 10.088], [-4.45, 6.307, 10.088], [-1.618, 5.606, 10.088], [-6.473, 4.204, 10.088], [-3.641, 3.504, 10.088], [-0.809, 2.803, 10.088], [-8.496, 2.102, 10.088], [-5.664, 1.402, 10.088], [-2.832, 0.701, 10.088], [0.0, 0.0, 10.088], [-7.687, -0.701, 10.088], [-4.855, -1.402, 10.088], [-2.023, -2.102, 10.088], [-6.878, -3.504, 10.088], [-4.046, -4.204, 10.088], [-6.069, -6.307, 10.088], [-9.305, -1.168, 7.261], [-3.237, 5.139, 7.261], [-8.496, -3.971, 7.261], [-5.26, 3.037, 7.261], [-2.428, 2.336, 7.261], [-7.687, -6.774, 7.261], [-7.282, 0.934, 7.261], [-4.45, 0.234, 7.261], [-1.618, -0.467, 7.261], [-10.115, 1.635, 7.261], [-6.473, -1.869, 7.261], [-3.641, -2.569, 7.261], [-4.046, 7.942, 7.261], [-5.664, -4.672, 7.261], [-6.069, 5.84, 7.261], [-8.092, 3.737, 7.261]]}}, {"contact_thickness": "5 planes", "contact_strains": [-0.0101, -0.0101], "area_A2": 117.94, "weight": 0.5, "values": {"electron_barrier_eV": 0.452, "hole_barrier_eV": 1.496, "work_function_of_slab_underside_eV": 3.794, "vacuum_level_change_on_adding_sheet_eV": 1.04, "rigid_work_of_separation_J_per_m2": 0.431, "spacing_between_outer_planes_A": 3.261}, "largest_force_eV_per_A": 0.009, "structure_from_learned_potential": {"cell_A": [[-3.237, 11.212, 0.0], [-8.092, -8.409, 0.0], [0.0, 0.0, 32.436]], "symbols": ["Mo", "S", "Se", "Mo", "S", "Se", "Mo", "S", "Se", "Mo", "S", "Se", "Mo", "S", "Se", "Mo", "S", "Se", "Mo", "S", "Se", "Mo", "S", "Se", "Mo", "S", "Se", "Mo", "S", "Se", "Mo", "S", "Se", "Mo", "S", "Se", "Mo", "S", "Se", "Cd", "Cd", "Cd", "Cd", "Cd", "Cd", "Cd", "Cd", "Cd", "Cd", "Cd", "Cd", "Cd", "Cd", "Cd", "Cd", "Cd", "Cd", "Cd", "Cd", "Cd", "Cd", "Cd", "Cd", "Cd", "Cd", "Cd", "Cd", "Cd", "Cd", "Cd", "Cd", "Cd", "Cd", "Cd", "Cd", "Cd", "Cd", "Cd", "Cd", "Cd", "Cd", "Cd", "Cd", "Cd", "Cd", "Cd", "Cd", "Cd", "Cd", "Cd", "Cd", "Cd", "Cd", "Cd", "Cd", "Cd", "Cd", "Cd", "Cd", "Cd", "Cd", "Cd", "Cd", "Cd", "Cd", "Cd", "Cd", "Cd", "Cd", "Cd", "Cd", "Cd", "Cd", "Cd", "Cd", "Cd", "Cd", "Cd", "Cd"], "positions_A": [[-7.595, -6.331, 23.9], [-7.595, -4.462, 25.435], [-7.592, -4.46, 22.219], [-9.213, -3.53, 23.901], [-9.211, -1.662, 25.436], [-9.21, -1.666, 22.219], [-10.826, -0.729, 23.902], [-10.829, 1.14, 25.435], [-10.826, 1.139, 22.22], [-5.976, -3.526, 23.902], [-5.976, -1.659, 25.436], [-5.97, -1.659, 22.219], [-7.594, -0.727, 23.9], [-7.596, 1.14, 25.436], [-7.595, 1.142, 22.218], [-9.211, 2.077, 23.901], [-9.215, 3.946, 25.435], [-9.211, 3.95, 22.22], [-4.355, -0.727, 23.901], [-4.359, 1.14, 25.436], [-4.357, 1.139, 22.22], [-5.978, 2.073, 23.901], [-5.979, 3.942, 25.436], [-5.978, 3.945, 22.221], [-7.596, 4.88, 23.903], [-7.595, 6.75, 25.436], [-7.59, 6.751, 22.222], [-1.116, -0.726, 23.9], [-1.121, 1.141, 25.436], [-1.117, 1.141, 22.216], [-2.739, 2.073, 23.901], [-2.74, 3.942, 25.436], [-2.742, 3.94, 22.22], [-4.358, 4.876, 23.903], [-4.356, 6.746, 25.436], [-4.355, 6.742, 22.222], [-5.972, 7.683, 23.903], [-5.973, 9.551, 25.435], [-5.968, 9.548, 22.22], [-2.422, 8.42, 18.835], [-4.444, 6.316, 18.926], [-1.613, 5.619, 18.853], [-6.457, 4.202, 18.905], [-3.627, 3.511, 18.86], [-0.803, 2.805, 18.756], [-8.477, 2.098, 18.824], [-5.649, 1.398, 18.829], [-2.828, 0.699, 18.784], [0.008, 0.001, 18.795], [-7.68, -0.702, 18.718], [-4.859, -1.412, 18.839], [-2.025, -2.1, 18.88], [-6.879, -3.512, 18.857], [-4.045, -4.21, 18.936], [-6.058, -6.317, 18.869], [-9.305, -1.168, 15.86], [-3.237, 5.139, 15.86], [-8.496, -3.971, 15.86], [-5.26, 3.037, 15.86], [-2.428, 2.336, 15.86], [-7.687, -6.774, 15.86], [-7.282, 0.934, 15.86], [-4.45, 0.234, 15.86], [-1.618, -0.467, 15.86], [-10.115, 1.635, 15.86], [-6.473, -1.869, 15.86], [-3.641, -2.569, 15.86], [-4.046, 7.942, 15.86], [-5.664, -4.672, 15.86], [-6.069, 5.84, 15.86], [-8.092, 3.737, 15.86], [-2.428, 8.409, 12.914], [-4.45, 6.307, 12.914], [-1.618, 5.606, 12.914], [-6.473, 4.204, 12.914], [-3.641, 3.504, 12.914], [-0.809, 2.803, 12.914], [-8.496, 2.102, 12.914], [-5.664, 1.402, 12.914], [-2.832, 0.701, 12.914], [0.0, 0.0, 12.914], [-7.687, -0.701, 12.914], [-4.855, -1.402, 12.914], [-2.023, -2.102, 12.914], [-6.878, -3.504, 12.914], [-4.046, -4.204, 12.914], [-6.069, -6.307, 12.914], [-9.305, -1.168, 9.962], [-3.237, 5.139, 9.962], [-8.496, -3.971, 9.962], [-5.26, 3.037, 9.962], [-2.428, 2.336, 9.962], [-7.687, -6.774, 9.962], [-7.282, 0.934, 9.962], [-4.45, 0.234, 9.962], [-1.618, -0.467, 9.962], [-10.115, 1.635, 9.962], [-6.473, -1.869, 9.962], [-3.641, -2.569, 9.962], [-4.046, 7.942, 9.962], [-5.664, -4.672, 9.962], [-6.069, 5.84, 9.962], [-8.092, 3.737, 9.962], [-2.428, 8.409, 7.0], [-4.45, 6.307, 7.0], [-1.618, 5.606, 7.0], [-6.473, 4.204, 7.0], [-3.641, 3.504, 7.0], [-0.809, 2.803, 7.0], [-8.496, 2.102, 7.0], [-5.664, 1.402, 7.0], [-2.832, 0.701, 7.0], [0.0, 0.0, 7.0], [-7.687, -0.701, 7.0], [-4.855, -1.402, 7.0], [-2.023, -2.102, 7.0], [-6.878, -3.504, 7.0], [-4.046, -4.204, 7.0], [-6.069, -6.307, 7.0]]}, "structure_after_dft": {"cell_A": [[-3.237, 11.212, 0.0], [-8.092, -8.409, 0.0], [0.0, 0.0, 32.436]], "symbols": ["Mo", "S", "Se", "Mo", "S", "Se", "Mo", "S", "Se", "Mo", "S", "Se", "Mo", "S", "Se", "Mo", "S", "Se", "Mo", "S", "Se", "Mo", "S", "Se", "Mo", "S", "Se", "Mo", "S", "Se", "Mo", "S", "Se", "Mo", "S", "Se", "Mo", "S", "Se", "Cd", "Cd", "Cd", "Cd", "Cd", "Cd", "Cd", "Cd", "Cd", "Cd", "Cd", "Cd", "Cd", "Cd", "Cd", "Cd", "Cd", "Cd", "Cd", "Cd", "Cd", "Cd", "Cd", "Cd", "Cd", "Cd", "Cd", "Cd", "Cd", "Cd", "Cd", "Cd", "Cd", "Cd", "Cd", "Cd", "Cd", "Cd", "Cd", "Cd", "Cd", "Cd", "Cd", "Cd", "Cd", "Cd", "Cd", "Cd", "Cd", "Cd", "Cd", "Cd", "Cd", "Cd", "Cd", "Cd", "Cd", "Cd", "Cd", "Cd", "Cd", "Cd", "Cd", "Cd", "Cd", "Cd", "Cd", "Cd", "Cd", "Cd", "Cd", "Cd", "Cd", "Cd", "Cd", "Cd", "Cd", "Cd", "Cd", "Cd"], "positions_A": [[-7.591, -6.327, 23.677], [-7.59, -4.459, 25.198], [-7.59, -4.46, 21.977], [-9.209, -3.528, 23.674], [-9.206, -1.66, 25.196], [-9.21, -1.664, 21.975], [-10.824, -0.727, 23.674], [-10.824, 1.142, 25.198], [-10.827, 1.143, 21.976], [-5.972, -3.523, 23.675], [-5.972, -1.655, 25.196], [-5.967, -1.657, 21.975], [-7.59, -0.724, 23.67], [-7.593, 1.143, 25.195], [-7.593, 1.147, 21.974], [-9.21, 2.079, 23.673], [-9.211, 3.947, 25.198], [-9.212, 3.954, 21.979], [-4.352, -0.723, 23.674], [-4.357, 1.144, 25.198], [-4.353, 1.144, 21.976], [-5.975, 2.077, 23.674], [-5.976, 3.945, 25.199], [-5.978, 3.949, 21.982], [-7.594, 4.884, 23.678], [-7.591, 6.754, 25.2], [-7.587, 6.755, 21.984], [-1.114, -0.726, 23.677], [-1.117, 1.144, 25.199], [-1.117, 1.145, 21.978], [-2.737, 2.077, 23.677], [-2.735, 3.946, 25.199], [-2.74, 3.942, 21.979], [-4.356, 4.878, 23.678], [-4.351, 6.748, 25.199], [-4.354, 6.744, 21.984], [-5.969, 7.685, 23.678], [-5.97, 9.555, 25.199], [-5.964, 9.552, 21.98], [-2.428, 8.418, 18.686], [-4.449, 6.316, 18.81], [-1.62, 5.616, 18.687], [-6.464, 4.2, 18.794], [-3.636, 3.507, 18.74], [-0.81, 2.804, 18.694], [-8.487, 2.1, 18.671], [-5.659, 1.397, 18.671], [-2.834, 0.698, 18.692], [0.002, 0.001, 18.688], [-7.688, -0.7, 18.637], [-4.864, -1.409, 18.694], [-2.03, -2.099, 18.765], [-6.885, -3.508, 18.691], [-4.052, -4.21, 18.815], [-6.065, -6.314, 18.747], [-9.305, -1.168, 15.849], [-3.237, 5.139, 15.849], [-8.496, -3.971, 15.849], [-5.26, 3.037, 15.849], [-2.428, 2.336, 15.849], [-7.687, -6.774, 15.849], [-7.282, 0.934, 15.849], [-4.45, 0.234, 15.849], [-1.618, -0.467, 15.849], [-10.115, 1.635, 15.849], [-6.473, -1.869, 15.849], [-3.641, -2.569, 15.849], [-4.046, 7.942, 15.849], [-5.664, -4.672, 15.849], [-6.069, 5.84, 15.849], [-8.092, 3.737, 15.849], [-2.428, 8.409, 13.021], [-4.45, 6.307, 13.021], [-1.618, 5.606, 13.021], [-6.473, 4.204, 13.021], [-3.641, 3.504, 13.021], [-0.809, 2.803, 13.021], [-8.496, 2.102, 13.021], [-5.664, 1.402, 13.021], [-2.832, 0.701, 13.021], [0.0, 0.0, 13.021], [-7.687, -0.701, 13.021], [-4.855, -1.402, 13.021], [-2.023, -2.102, 13.021], [-6.878, -3.504, 13.021], [-4.046, -4.204, 13.021], [-6.069, -6.307, 13.021], [-9.305, -1.168, 10.204], [-3.237, 5.139, 10.204], [-8.496, -3.971, 10.204], [-5.26, 3.037, 10.204], [-2.428, 2.336, 10.204], [-7.687, -6.774, 10.204], [-7.282, 0.934, 10.204], [-4.45, 0.234, 10.204], [-1.618, -0.467, 10.204], [-10.115, 1.635, 10.204], [-6.473, -1.869, 10.204], [-3.641, -2.569, 10.204], [-4.046, 7.942, 10.204], [-5.664, -4.672, 10.204], [-6.069, 5.84, 10.204], [-8.092, 3.737, 10.204], [-2.428, 8.409, 7.372], [-4.45, 6.307, 7.372], [-1.618, 5.606, 7.372], [-6.473, 4.204, 7.372], [-3.641, 3.504, 7.372], [-0.809, 2.803, 7.372], [-8.496, 2.102, 7.372], [-5.664, 1.402, 7.372], [-2.832, 0.701, 7.372], [0.0, 0.0, 7.372], [-7.687, -0.701, 7.372], [-4.855, -1.402, 7.372], [-2.023, -2.102, 7.372], [-6.878, -3.504, 7.372], [-4.046, -4.204, 7.372], [-6.069, -6.307, 7.372]]}}], "notes_on_the_results": {"notes": ["the sheet is polar, so its ionisation energy and affinity are those of the side that faces the contact; on the free sheet's far side the vacuum level differs from that side's by +0.74 eV, in r²SCAN"]}, "run_times": ["starting structure from the learned potential PET-MAD, 2 runs (103 to 119 atoms): 41 to 84 s each on 16 vCPUs (AMD EPYC).", "r²SCAN+rVV10 relaxation in our DFT code, 2 runs (103 to 119 atoms): 1,129 to 1,992 s each on 60 vCPUs (AMD EPYC, Intel Xeon).", "r²SCAN+rVV10 single point in our DFT code, 2 runs (103 to 119 atoms): 249 to 779 s each on 60 vCPUs (Intel Xeon).", "r²SCAN+rVV10 single points on the whole and its two parts in our DFT code, 2 runs (103 to 119 atoms): 268 to 398 s each on 60 vCPUs (AMD EPYC, Intel Xeon)."]}